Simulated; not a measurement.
{"formula": "Te", "space_group": "R-3", "property": "infrared spectrum", "method": {"name": "r²SCAN+rVV10, from the harmonic vibrations at Γ and the Born charges, with the response to a field in r²SCAN", "program": "dft", "known_error": "In our tests of r²SCAN on 200 measured infrared and Raman lines of 41 crystals, half of the frequencies were within 1.6% and nine in ten within 7%, soft ones worst, but no intensity was compared with a measurement."}, "notes": ["By symmetry, the optical modes are 3Ag + 3Eg, seen in Raman spectra alone; and 2Au + 2Eu, seen in infrared spectra alone.", "Only a few kinds of bond are examined in naming a mode's motion, so it may also stretch others.", "The values leave out spin–orbit coupling.", "The remaining notes are on the crystal's structure and ground state.", "Without spin–orbit coupling, a narrow gap in r²SCAN+rVV10 of a compound of Sb, Te, Hg or Tl can be too wide as well as too narrow."], "caution": "Some of these results are doubtful; see the notes after them.", "values": {"infrared_active_lines": 4, "strongest_line_cm-1": 83, "its_intensity_km_per_mol": 194, "total_intensity_km_per_mol": 412, "highest_polar_longitudinal_frequency_cm-1": 147, "lines": [{"frequency_cm-1": 65, "symmetry": "Eg", "relative_intensity": null, "raman_active": true}, {"frequency_cm-1": 66, "symmetry": "Ag", "relative_intensity": null, "raman_active": true, "motion": "stretches Te–Te"}, {"frequency_cm-1": 77, "symmetry": "Eg", "relative_intensity": null, "raman_active": true}, {"frequency_cm-1": 78, "symmetry": "Ag", "relative_intensity": null, "raman_active": true}, {"frequency_cm-1": 83, "symmetry": "Eu (⊥ c)", "relative_intensity": 100, "raman_active": false}, {"frequency_cm-1": 103, "symmetry": "Au (∥ c)", "relative_intensity": 7, "raman_active": false, "motion": "stretches Te–Te"}, {"frequency_cm-1": 115, "symmetry": "Ag", "relative_intensity": null, "raman_active": true}, {"frequency_cm-1": 126, "symmetry": "Au (∥ c)", "relative_intensity": 10, "raman_active": false, "motion": "stretches Te–Te"}, {"frequency_cm-1": 129, "symmetry": "Eg", "relative_intensity": null, "raman_active": true, "motion": "stretches Te–Te"}, {"frequency_cm-1": 131, "symmetry": "Eu (⊥ c)", "relative_intensity": 95, "raman_active": false}]}, "structure": {"cell": {"a": 12.228, "c": 4.813}, "sites": [["Te", "18f", 0.0377, 0.2191, 0.1476]], "relaxed_in": "r²SCAN+rVV10", "starting_structure": "a calculated one from the Alexandria database"}, "ground_state": {"method": "r²SCAN+rVV10", "program": "dft", "energy_above_hull_meV_per_atom": 27, "magnetic_order": "none"}, "notes_on_the_results": {"notes": ["The second strongest line, at 131 cm⁻¹, is 95% as strong as the strongest, so a small error could make them change places.", "The lines are at their harmonic, transverse frequencies. Stability away from Γ wasn't calculated. Intensities are areas, averaged over directions and for a mole of the formula as it's written. A relative one has the largest as 100, and is null where symmetry forbids the line. Brackets give the direction of the field that is absorbed.", "The remaining notes are on the crystal's structure and ground state.", "The crystal lies 27 meV per atom above another structure of this formula, a measured one (COD 9008580) in space group P3_221, whose strongest bonds, judged by their lengths, form chains."]}, "run_times": {"this_property": ["r²SCAN+rVV10 finite-difference Γ-point phonons with their ground state (6 atoms, 200 k-points): 39 s on 16 vCPUs (AMD EPYC).", "r²SCAN DFPT permittivity and Born charges with their ground state (6 atoms, 200 k-points, 2,048-point k-mesh for the density and further k-points of its own for the field's response): 1.8 min on 16 vCPUs (AMD EPYC).", "Together these used 38 vCPU-minutes."]}}